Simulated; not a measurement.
{"series": "A molecule breaks one of a surface atom's bonds (the etchant: F₂; the proton's relay: none; the surface: Si(100)-(2×1), with one F on each dimer atom; the site: 1; the bond: to *SiF (a dimer bond); the atom's end groups: F; the atom's bonds to the solid: 3)", "what_changes": "the reacting element", "about": "These values are gathered from the members' own records, and the series may have further members that aren't given here. A pair of members is compared in the methods that have both. The methods disagree on it if two put it in opposite orders, each by more than any stated margin, and it's otherwise too close to tell if one is within that margin. Signs are counted likewise. A percentage is null where the mean size is within the margin. Agreement between methods doesn't show that they're right.", "quantities": [{"quantity": "the reaction energy, in eV", "methods_and_checks": ["Plane-wave PAW DFT on slabs in VASP 6.6.1, with no zero-point terms. A learned potential proposed the structures, r²SCAN+rVV10 converged them, and any other method is a single point on those. Where 17 saddles from the same search were set against experiments, mostly for small molecules on silicon and metals, r²SCAN+rVV10's energy from the gas was off by 0.38 eV on average (70% of their mean size), and too low in 16. Against seven measured activation energies of eliminations from silanes, halodisilanes and germanes in the gas, r²SCAN+rVV10 with zero-point terms was off by 0.18 eV on average (8%), and missed our mark on the changes between like reactions (0.28 eV off, or about 100% of their mean size). On those molecules ωB97M-V (7%) and CCSD(T) (5%) met our marks. The highest step of one atom's removal didn't predict the measured activation energies of eight whole etches of Si and SiO₂, and missed our mark. Three of those, all by halogens or their atoms, had a stage for which no path to a stable product was found, and the other five were off by 0.8 eV on average (about 80%). These checks, and any counts of repeated searches, are from calculations in our DFT code, another code. The quickest 26 of 28 steps that were searched afresh in both codes had the same sort of outcome, though in one a search found only a part of the path. Their r²SCAN+rVV10 barriers and other energies differed by a mean 0.018 eV (under 2%), and by at most 0.05 eV but for two reaction energies (0.13 and 0.28 eV), whose searches probably found different products. The other 2 weren't compared. RPBE has no dispersion term, so can put a state that dispersion binds, as it does a large adsorbed molecule, far too high. The methods' agreement is therefore also counted without it."], "members": [{"member": "C", "note": "Its own record lists a doubt. A search for the etchant's first reaction there has a record of its own.", "r²SCAN+rVV10": -7.18, "HSE06-D3(BJ)": -6.96, "rev-vdW-DF2": -6.72, "RPBE": -6.07}, {"member": "Sn", "note": "Its own record lists a doubt. A search for the etchant's first reaction there has a record of its own.", "r²SCAN+rVV10": -7.66, "HSE06-D3(BJ)": -7.32, "rev-vdW-DF2": -7.19, "RPBE": -6.46}], "agreement": {"margin": 0.03, "all methods but RPBE": {"on_each_member's_sign": {"agree": 2, "disagree": 0}, "on_each_pair's_order": {"agree": 1, "disagree": 0}}, "all methods": {"on_each_member's_sign": {"agree": 2, "disagree": 0}, "on_each_pair's_order": {"agree": 1, "disagree": 0}}, "HSE06-D3(BJ) against r²SCAN+rVV10": {"on_each_member's_sign": {"agree": 2, "disagree": 0}, "on_each_pair's_order": {"agree": 1, "disagree": 0}, "mean_difference": 0.28, "mean_absolute_difference_as_percent_of_the_mean_size": 3.8, "mean_absolute_difference_in_changes_between_members_as_percent_of_their_mean_size": 25.0}, "rev-vdW-DF2 against r²SCAN+rVV10": {"on_each_member's_sign": {"agree": 2, "disagree": 0}, "on_each_pair's_order": {"agree": 1, "disagree": 0}, "mean_difference": 0.465, "mean_absolute_difference_as_percent_of_the_mean_size": 6.3, "mean_absolute_difference_in_changes_between_members_as_percent_of_their_mean_size": 2.1}, "RPBE against r²SCAN+rVV10": {"on_each_member's_sign": {"agree": 2, "disagree": 0}, "on_each_pair's_order": {"agree": 1, "disagree": 0}, "mean_difference": 1.15, "mean_absolute_difference_as_percent_of_the_mean_size": 15.6, "mean_absolute_difference_in_changes_between_members_as_percent_of_their_mean_size": 18.8}}}]}